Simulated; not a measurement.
{"formula": "LaCr4C4", "space_group": "I4/m", "property": "orbital make-up of the electronic states", "method": {"name": "r²SCAN, with Löwdin's projections of the states", "program": "our DFT code", "known_error": "In our tests on 61 crystals, our DFT code and VASP agreed within 0.05 eV on a centre and 1 point on a share nine times in ten, but another choice of orbitals often changes a share by 10 to 60% of itself, and typically moves a centre by 0.1 eV, or by 0.3 for an early metal's d and 0.7 for a metal's p."}, "notes": ["Our DFT code projects the states on free atoms' orbitals, made orthogonal by Löwdin's method, and our own script averages over energy, so counts and shares are approximate.", "A shell's centre is the mean energy of the middle 80% of its filled states, over all its element's atoms, and its marks are the means around their 10% and 90% points. Its count includes its share of the bonds, so a formally empty shell has one too.", "Energies are from the Fermi level, and states are counted down to −12 eV, or −17 for La 5d, Cr 3d and C 2p. A shell may have gaps between its marks, so its centre is a mean and needn't be a level. Weight in a distant band can pull a mark far out, and the centre too.", "Densities of states are of both spins, and are converged to about 5%, except beside narrow peaks and in dips. Those at the Fermi level are averaged over about 0.1 eV, so beside a steep edge they take in its tail.", "The rest of the states lies in shells that aren't named, such as most elements' outer s, or in no orbital, as between the atoms. Most metals' empty p shells aren't projected on, so their neighbours' counts and shares take in part of that weight.", "The d shell of La is wide enough to take in part of the neighbours' states, so its weight in the filled states and at the Fermi level can be too high.", "The f shell of La is empty in the free atom, so its count is mixed in from other states, and its weight in the filled states and at the Fermi level depends much on the projection.", "The remaining notes are on the crystal's structure and ground state.", "r²SCAN puts the magnetic metals Cr, Fe and Co too low in energy beside many of their compounds, so one that has been made can seem unstable, most of all where that element is among its competing phases.", "r²SCAN can give a metal moments that are too large, or that the real one lacks, and can choose the wrong order."], "caution": "The crystal's structure or ground state is in some doubt; see the notes after the results.", "values": {"filled_shells": {"La 5d": {"electrons_per_atom": 2.1, "centre_eV": null, "lower_mark_eV": null, "upper_mark_eV": -0.6}, "La 4f": {"electrons_per_atom": 0.3, "centre_eV": -2.46, "lower_mark_eV": -7.4, "upper_mark_eV": -0.3}, "Cr 3d": {"electrons_per_atom": 5.0, "centre_eV": -2.62, "lower_mark_eV": -6.6, "upper_mark_eV": -0.4}, "C 2p": {"electrons_per_atom": 3.2, "centre_eV": -3.99, "lower_mark_eV": -5.4, "upper_mark_eV": -2.4}}, "states_at_the_fermi_level_per_eV_per_atom": 0.43, "mean_states_per_eV_per_atom_in_ranges_from_the_fermi_level": {"−1.5 to 0 eV": 0.67, "−0.3 to 0 eV": 0.57, "0 to 0.3 eV": 0.39, "0 to 1.5 eV": 0.63}, "shares_at_the_fermi_level_percent": {"Cr 3d": 76, "La 5d": 9, "C 2p": 8, "La 4f": 2, "the rest": 5}, "states_at_the_fermi_level_per_eV_per_atom_of_its_element": {"La 5d": 0.35, "La 4f": 0.071, "Cr 3d": 0.75, "C 2p": 0.075}}, "structure": {"cell": {"a": 7.914, "c": 3.321}, "sites": [["La", "2a", 0, 0, 0], ["Cr", "8h", 0.1783, 0.3649, 0], ["C", "8h", 0.2435, 0.6006, 0]], "relaxed_in": "r²SCAN", "starting_structure": "a calculated one from the Open Quantum Materials Database"}, "ground_state": {"method": "r²SCAN", "program": "our DFT code", "energy_above_hull_meV_per_atom": 26, "magnetic_order": "antiferromagnetic"}, "notes_on_the_results": {"notes": ["Part of La 5d lies far down, among the s bands, which pull its lower mark down to −11.5 eV, and can pull its centre too, which comes out at −4.40 eV, so neither is given as a value.", "Within 1.5 eV of the Fermi level the density of states, per eV and atom and averaged over about 0.1 eV, is highest (0.83) at +1.30 eV. Within 1.5 eV of the Fermi level it is lowest (0.34) at +0.25 eV.", "The remaining notes are on the crystal's structure and ground state.", "In its magnetic order, a distortion strains the crystal by up to 1.0% and shifts atoms by up to 0.04 Å, which is averaged out in the structure that is given."]}, "run_times": {"this_property": ["Our DFT code, r²SCAN single point with density of states (18 atoms, 484 k-points, 2,646-point k-mesh for the density of states, spin-polarised): 4.9 min on 16 vCPUs (AMD EPYC)."]}}